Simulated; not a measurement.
{"formula": "Nb2NiRuSn2", "space_group": "I-42d", "property": "lattice thermal conductivity", "of": {"temperature_K": 600}, "method": {"name": "the phonons' Boltzmann equation with three-phonon, four-phonon and isotope scattering, and wave-like tunnelling between branches, on forces from r²SCAN", "program": "The DFT code, phono3py 4.13 and FourPhonon 1.3, with our own scripts for the force constants", "known_error": "In our test of r²SCAN near 300 K on 44 crystals that are bonded in three dimensions, it lay typically 13% above single crystals' measured values and 50% above polycrystals', and one in ten was off by a factor of 2."}, "notes": ["The crystal is taken as perfectly ordered, and any mixing of its elements on one kind of site, as in a solid solution, would usually lower the conductivity, and greatly if their masses differ widely.", "The conductivity is a mean over directions, for the perfect lattice as it is at 0 K, whether or not that survives to this temperature.", "The force constants were fitted to the forces in 118 randomly displaced supercells, with Born charges found by perturbation theory with r²SCAN.", "The strongest bonds set the cubic forces' share, which says little of a loosely held atom.", "The carriers' medians are weighted by the heat that each mode carries, and that of the free path needn't be the product of the other two. These medians follow whichever modes still carry the heat, so more scattering can raise them.", "Branches are counted from the lowest at each wavevector.", "The phonons' mesh has 810 wavevectors, and a listed mode's share of the heat is that of all its equivalent wavevectors together. The modes nearest Γ also stand for the longer waves that the mesh misses, so their shares, and those of the lowest frequencies, depend on the mesh.", "Tunnelling between branches is in the conductivity, and is left out of the shares of the heat and of the medians.", "Wavevectors q are in the reciprocal axes of the conventional cell.", "The values leave out spin–orbit coupling.", "The remaining notes are on the crystal's structure and ground state.", "In an intermetallic compound, boride, carbide or silicide of a transition metal, the gap in r²SCAN can be too wide as well as too narrow."], "structure": {"cell": {"a": 6.085, "c": 12.134}, "sites": [["Nb", "8d", 0.2532, 0.25, 0.125], ["Ni", "4a", 0, 0, 0], ["Ru", "4b", 0, 0, 0.5], ["Sn", "8d", 0.7626, 0.25, 0.125]], "relaxed_in": "r²SCAN", "starting_structure": "a calculated one from the Open Quantum Materials Database"}, "values": {"conductivity_W_per_m_K": 6.5, "conductivity_by_axis_W_per_m_K": {"a": 6.7, "b": 6.7, "c": 6.1}, "isotopically_pure_conductivity_W_per_m_K": 6.5, "conductivity_in_100_nm_grains_W_per_m_K": 4.5, "conductivity_by_axis_within_one_100_nm_grain_W_per_m_K": {"a": 4.7, "b": 4.7, "c": 4.2}, "frequency_below_which_heat_is_carried_in_100_nm_grains_cm-1": {"50%": 80, "90%": 175}, "percent_of_heat_by_the_lowest_three_branches_in_100_nm_grains": 60, "lattice_thermal_diffusivity_mm2_per_s": 3.0, "isochoric_heat_capacity_MJ_per_m3_K": 2.18, "heat_carriers": {"median_free_path_nm": 31, "median_speed_km_per_s": 2.8, "median_lifetime_ps": 9.5, "percent_of_heat_capacity_that_carries_half_the_heat": 1.5}, "frequency_below_which_heat_is_carried_cm-1": {"50%": 68, "90%": 166}, "percent_of_heat_by_frequency_cm-1": {"0 to 20": 7, "20 to 40": 16, "40 to 60": 19, "60 to 80": 21, "80 to 100": 10, "100 to 120": 8, "120 to 140": 7, "140 to 160": 3, "160 to 180": 5, "180 to 200": 3, "over 200": 3}, "percent_of_heat_by_branch": {"1": 23, "2": 23, "3": 25, "4": 3, "5": 2, "6": 1, "7 to 36": 23}, "modes_that_carry_the_most_heat": [{"branch": 3, "at": "q = (1/9, 0, 1/5)", "equivalent_wavevectors": 8, "frequency_cm-1": 45, "speed_km_per_s": 5.3, "lifetime_ps": 27, "percent_of_heat": 3.6}, {"branch": 3, "at": "q = (1/9, 0, 0)", "equivalent_wavevectors": 4, "frequency_cm-1": 34, "speed_km_per_s": 5.5, "lifetime_ps": 33, "percent_of_heat": 2.9}, {"branch": 3, "at": "q = (1/9, 1/9, 1/5)", "equivalent_wavevectors": 8, "frequency_cm-1": 55, "speed_km_per_s": 5.2, "lifetime_ps": 22, "percent_of_heat": 2.6}, {"branch": 1, "at": "q = (1/9, 0, 0)", "equivalent_wavevectors": 4, "frequency_cm-1": 17, "speed_km_per_s": 2.9, "lifetime_ps": 98, "percent_of_heat": 2.3}, {"branch": 2, "at": "q = (1/9, 0, 0)", "equivalent_wavevectors": 4, "frequency_cm-1": 18, "speed_km_per_s": 2.8, "lifetime_ps": 94, "percent_of_heat": 2.1}, {"branch": 1, "at": "q = (1/9, 0, 1/5)", "equivalent_wavevectors": 8, "frequency_cm-1": 23, "speed_km_per_s": 2.9, "lifetime_ps": 52, "percent_of_heat": 2.0}, {"branch": 3, "at": "q = (2/9, 1/9, 1/5)", "equivalent_wavevectors": 16, "frequency_cm-1": 78, "speed_km_per_s": 5.0, "lifetime_ps": 11, "percent_of_heat": 1.9}, {"branch": 3, "at": "q = (1/9, 1/9, 0)", "equivalent_wavevectors": 4, "frequency_cm-1": 47, "speed_km_per_s": 5.3, "lifetime_ps": 28, "percent_of_heat": 1.9}], "heat_capacity_weighted_anharmonic_linewidth_percent_of_frequency": 1.3, "cubic_forces_at_classical_thermal_displacements_percent_of_harmonic": 17, "four_phonon_percent_of_heat_carrying_phonons_scattering": 5, "tunnelling_percent_of_conductivity": 6}, "ground_state": {"method": "r²SCAN", "program": "dft", "energy_above_hull_meV_per_atom": 0, "magnetic_order": "none"}, "notes_on_the_results": {"notes": ["The conductivity would be 6% higher without four-phonon scattering, and unchanged in the relaxation-time approximation.", "Our own correction for the longest sound waves, which phono3py's mesh samples poorly, gives 10% of the conductivity.", "The grains' walls are taken to scatter every phonon. The conductivity in grains includes 0.38 W/(m K) of tunnelling, which was calculated again with the walls' scattering added to the modes' widths. The values by axis within one grain include tunnelling.", "Tunnelling isn't calculated again for the mean values without four-phonon scattering and with one isotope of each element, but is held at 0.38 W/(m K).", "By the fitted force constants, the lowest optical mode at Γ is 94 cm⁻¹, with 60% of its kinetic energy on Sn and 40% on Nb; and the lowest mode of the waves that double the cell, at the zone-boundary point q = (0, 0, 1), is 70 cm⁻¹, moving the atoms mostly perpendicular to c, with 48% of its kinetic energy on Sn, 27% on Nb and 17% on Ru. A mode can be low because its atoms are heavy, so these shares needn't show which atom is held most loosely.", "A separate calculation of its harmonic spectrum, by frozen waves, found no imaginary mode at its own wavevectors."]}, "run_times": {"this_property": ["Drawing of randomly displaced supercells: 2 s on 4 vCPUs (AMD EPYC).", "r²SCAN single point, 122 runs: from 22 s (36 atoms, 32 k-points) to 1.8 min (60 atoms, 60 k-points) on 16 vCPUs (AMD EPYC), summing to 90 min.", "r²SCAN DFPT permittivity and Born charges with their ground state (12 atoms, 200 k-points, further k-points of its own for the field's response): 36 s on 16 vCPUs (AMD EPYC).", "phono3py and FourPhonon, phonon Boltzmann transport with three-phonon scattering and randomly sampled four-phonon processes, after a fit of force constants to given forces (12 atoms, 810 three-phonon q-points): 3.7 min on 16 vCPUs (AMD EPYC).", "Together these used 25 vCPU-hours."]}}